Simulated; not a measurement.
{"film": "Ir", "face": "Ir(111)", "precursor": "Ir(CH2CHCH2)(CO)3", "co_reactants": ["O2"], "about": "A calculated cycle of thermal atomic layer deposition (ALD), in growth on one face of the film itself, so it says nothing of nucleation on another material. Its values are calculated, and use a measurement only where they say so. The precursor and the process may never have been tried, and volatility wasn't calculated. * marks an adsorbed species, (g) a gas and (s) a solid. Formulas show which atoms are joined, and no multiple bonds.", "caveat": "In rev-vdW-DF2's tests of this slab with Cl, CO and an adatom, a finer k-mesh than the energies' moved an energy of adsorption by up to 0.02 eV (1.0%), a wider cell (where the site was the same) by 0.05 eV (2.3%), and more held layers by 0.06 eV (2.9%), where the percentages are of those energies' mean size.", "series": ["Thermal ALD on Ir(111) with O2, in which the metal's precursor changes", "Thermal ALD on Ir(111) from Ir(CH2CHCH2)(CO)3, in which the co-reactant changes", "Thermal ALD from Ir(CH2CHCH2)(CO)3 and O2, in which the film or its face changes"], "method": {"slab": "The slab was cut from the crystal at rev-vdW-DF2's lattice (a = 3.859 Å), and is 11.1 Å thick, with its lowest 67% of atoms held.", "dft": "Plane-wave PAW DFT in our DFT code. Each adsorbed fragment and each step was calculated alone on a slab about 11 to 14 Å wide. Learned potentials proposed poses and paths, and rev-vdW-DF2 gave the structures and the adsorbates' harmonic vibrations. r²SCAN+rVV10, optB88-vdW and RPBE are single points on those. optB88-vdW is close kin to rev-vdW-DF2, so their agreement shows little. RPBE has no dispersion, and can leave a molecule unbound on those structures, which acts as a false barrier to its landing, so its kinetics means little for bulky precursors.", "network": "The steps were listed by rule: the loss of each ligand, the scissions of small fragments, chosen transfers of H and of ligands, and the ways to volatile products. A step outside that list may be faster. A metal complex or silane that any of our cycles doses is taken only in the pose in which it lands, even where a step makes it on the face. Some have a form that is lower by 0.2 to about 2 eV, so such a step can be far too slow. A larger ligand breaks down only by the one or two routes that a rough search with the learned potential PET-MAD found easiest, and takes H in one order. That choice matters: for one Ru precursor, adding other cycles' carbon fragments cut the growth 7 to 600 times, and the precursor's own deposition thousands of times.", "rates": "Harmonic transition-state theory, on the adsorbates' own modes less a saddle's lowest, with those under 50 cm⁻¹ raised to that, and ideal gases with their full entropy. There's no tunnelling, and equivalent paths count once. Diffusion and a molecule's landing in its adsorbed state are assumed to have no barrier. An atom joins or leaves a solid, with no barrier, as a bare adatom. On a flat face a lone one usually lies well above the solid, so the last ligand may leave more easily at a real step or island. A metal atom can also do so with one of the face's O, as at a kink, and in a further run with one halogen. Either can give etching, which may or may not be real. Where DFT's layers of a compound film's own elements, or of Al or Zn, gather into islands, atoms also pass straight between those and the solids, which can speed etching as well as growth, though a step's values are a lone adatom's. Other atoms first have to leave theirs.", "simulation": "Our own mean-field rate equations, with 15 sites a nm² and nothing fitted to measurements, ran from the clean face for up to 100 cycles. Residues can go on building up for thousands, so even a growth that isn't marked as still changing may later fall, or stop. By-products never return, one with a metal, Si or B but no C or H leaves no faster than its vapour pressure in that functional allows (where it isn't also a reactant, and the calculated solids and 100 Pa of O2 can make it up; RPBE's is often many powers of ten above the others', and can give false etching), and the face keeps its structure. In a cycle, residues stay on top and block the face, and a solid that their chemical potentials favour is only noted. The precursor was also run by itself, on the steps that all its cycles on this face share, and once more with its metal's carbides, nitrides, oxides and phosphides free to grow and one atomic layer of the film within reach. Any carbon of its own can also become graphite, with no barrier, in a third such run, and in no other. In those three its own O, and its N except on a nitride, are crowded as its other fragments are. No other solid has a surface of its own, so the model can miss the growth of an oxide that ends a real window. The cycles ended sooner only where they repeated exactly, or were very slow to integrate. Any others are marked as still changing if their deposit varied by over 5% plus 0.005 atoms a nm² in the last 30, unless they swing. A swing's mean can depend on the time steps. Bare foreign adatoms that are under 1e-20 a site name no solid, unless the face also holds islands of them, or bare carbon chains.", "crowding": "A fragment's binding weakens as in DFT's layers of it, or of one with the same two or more atoms other than H, and steeply beyond the densest, which a small cell can make too sharp for a large ligand. Any other, and NH3, is raised by the layer's spreading pressure times its van der Waals footprint, and if it's volatile by at most its binding. Any attraction in DFT's layers is left out, unless single atoms gather into islands. A gas with a calculated vapour pressure counts as volatile above 1e-4 Pa, a sharp switch that can itself start or stop the growth. Only this cycle's own layers lend their curves, so another cycle on this face may crowd the same fragment differently. A molecule that may lie on top of the layer takes almost no room, so one that evaporates slowly can pile up past a layer. A metal complex's saddle is raised as its reactants are, and any other by the mean of its two sides. There are no hydrogen bonds between unlike species, so NH3 and H2O are hindered too much. In 5678 of our rev-vdW-DF2 calculations of a fragment or a saddle in a layer of another, made after this rule was chosen, the mean rise was 0.52 eV, and 0.80 eV by this rule, whose mean error was 0.50 eV (77% of the rises' mean size). 40% of those layers were of O, CO, Cl or F, and 75% on pure metals. A full layer can jam, since a step's products need their whole size in it, which can give a false lack of growth. Growth can be very sensitive to those sizes: making one residue 7% smaller cut one cycle's a hundredfold, and giving fragments that differ only in H their own sizes, in place of one, moved some onsets by over 200 K, in several functionals alike. The model also assumes that H crowds only H, that bare metal atoms crowd only each other, that a co-reactant's own O, N, halogen, Si, B, Al or Zn species crowd only each other (but for O beside a halide or oxide precursor), and that all the rest crowd each other. In DFT's layers those groups do crowd each other. The assumption stands in for a real layer's defects and for reactions on top of it, so the groups' amounts can add up to more than a real face holds. One further run has a single group. Where a layer was calculated in two cells, and its lone fragment binds more strongly in the wider one than in the narrower, that gain is left out, as is any smaller repulsion."}, "checks_against_measurements": ["This model missed our pass mark against published processes (70% of each outcome right, and temperatures within 50 K, better than guessing their median and 75% in order). So did an earlier version, whose cases guided its changes. It ran at its own doses, on flat faces, and is fitted to no case, but wasn't built blind to any. Growth counted, self-limited or not, at any temperature that the paper tried, unless one foreign solid stayed favoured. The figures are rev-vdW-DF2's. Its new cases are too few for a pass. Of 6 processes that grew the metal, it grew it in 3, but all of those are just old cases with one more dose. In 6 that grew an oxide or a nitride, it grew no metal, but nothing else either. For 7 precursors, its temperatures of decomposition were a mean 219 K from the published ones (42% of the absolute temperature; +162 K with its sign), or 120 K (23%; +40 K) if their carbon can become graphite, against 85 K for guessing their median. Many of the published ones are only upper bounds, and one is disputed. On the old cases, which are no test of the changes, it grew the metal in 19 of the 24 that did (RPBE in 4, and rev-vdW-DF2 in 2 if every adsorbate crowds every other), and wrongly in 3 of the 11 that didn't. It was off by 78 K (16%; +58 K) in 18 lowest reported temperatures of growth, against 47 K for guessing, and by 267 K (50%; +255 K) in 8 of decomposition, or 126 K (24%; +37 K) with graphite, against 86 K. Temperatures outside 50 to 650 °C count as those ends, and without graphite 9 of the 15 precursors didn't decompose below 650 °C. Most of the processes that grew the metal burn the ligands of Ru, Rh or Ir, and none confirms the model's growth from a chloride, or of a silicide or an aluminide.", "Against the tabulated enthalpies of 26 whole reactions of 12 precursors (halides, carbonyls and RuO₄), for each molecule of precursor, the mean absolute error was 1.57 eV (47% of the mean size) in rev-vdW-DF2, 1.59 (47%) in r²SCAN+rVV10, 1.94 (57%) in optB88-vdW and 1.76 (52%) in RPBE. Every one was too far uphill in every method, so the methods' spread doesn't show this error. VASP repeated three of them in all but RPBE, and was a further 0.05 to 0.36 eV uphill (2% to 13% of the error). In rev-vdW-DF2, 93 differences between them of over 0.3 eV (5.1 on average) were 15% off, and 95% had the right sign. So rev-vdW-DF2 missed our pass mark (0.5 eV and 15%). For 3 that burn two precursors' ligands, the mean absolute error was 5.53 eV (8.9% of the mean size) in rev-vdW-DF2, 4.46 (7.1%) in r²SCAN+rVV10, 5.67 (9.1%) in optB88-vdW and 4.88 (7.8%) in RPBE. So rev-vdW-DF2 missed our pass mark (the same).", "Against 15 barriers of small molecules on Ru, Rh, Ir and NiAl, derived from measurements (three are those of functionals that match molecular beams, one of them RPBE), the mean absolute error was 0.41 eV (46% of the mean size) in rev-vdW-DF2, 0.50 (55%) in r²SCAN+rVV10, 0.35 (39%) in optB88-vdW and 0.16 (18%) in RPBE. On average rev-vdW-DF2 put the 7 from the gas 0.56 eV (77%) too low, the 5 splittings on the surface 0.29 eV (31%) too low and the 3 recombinations 0.28 eV (22%) too high. In rev-vdW-DF2, 29 differences between them of over 0.2 eV (0.87 on average) were 58% off, and 86% had the right sign. So rev-vdW-DF2 missed our pass mark (0.2 eV and 25%, with differences under 50% off and 85% right in sign). RPBE met it. Trends between faces are barely tested. No measured case had a halogen, a precursor or a large ligand, or was on Mo or a silicide.", "Against 9 binding energies of H, O and small molecules on Ru, Rh and Ir, derived from measurements, the mean absolute error was 0.33 eV (29% of the mean size) in rev-vdW-DF2, 0.49 (43%) in r²SCAN+rVV10, 0.33 (29%) in optB88-vdW and 0.29 (25%) in RPBE. In rev-vdW-DF2, all of them were too strong. RPBE's error is mostly that of NH₃ and two alkanes, which it binds too weakly or not at all. So rev-vdW-DF2 missed our pass mark (0.2 eV and 25%, with differences under 50% off and 85% right in sign). Trends between faces are barely tested. No measured case had a halogen, a precursor or a large ligand, or was on Mo or a compound."], "this_network": {"fragments": 66, "steps": {"with a saddle": 132, "with an estimated top": 2, "left out for want of a value": 1}, "layers": 11, "left_out": ["CH3CH* + O* → CH3C* + OH*"]}, "how_steps_are_given": "All are for the bare face, and count from reactants that lie apart, so crowding changes them. A rate is the constant times each reactant's coverage, and a landing's is for one site at its dose's pressure. The lists of fastest steps rank only scissions, chosen transfers and desorption, and not additions or most other reverse steps, which may be faster.", "cycle": {"simulation": "rev-vdW-DF2's at 225 °C", "outcome": "self-limited growth", "its last cycle's balance for each Ir atom, to two figures, without traces but with side reactions, which an endless supply of gas can make huge": "Ir(CH2CHCH2)(CO)3(g) + 1.9 O2(g) → Ir(s) + 0.32 CH2CCH2(g) + 2 CO2(g) + 0.3 C2H2(g) + 2.5 CO(g) + 1.2 H2(g) + 0.41 H2O(g)", "doubt": "On a real face they may stay, or react in another way.", "route": "One closed route along that cycle's net flows, for one unit of Ir. Others run beside it, so its net reaction needn't be the balance.", "net": {"reaction": "Ir(CH2CHCH2)(CO)3(g) + 3 O2(g) → Ir(s) + 3 CO2(g) + 3 CO(g) + 5/2 H2(g)", "electronic energy, and free energy at 200, 300 and 400 °C with each gas at 1 bar, in eV": {"rev-vdW-DF2": [-10.05, -13.18, -13.73, -14.28], "r²SCAN+rVV10": [-9.61, -12.75, -13.29, -13.84], "optB88-vdW": [-10.18, -13.32, -13.86, -14.41], "RPBE": [-9.88, -13.01, -13.56, -14.11]}, "by_other_methods": {"about": "Enthalpy at 298 K, partly from measurement. The gases and the solid's free atoms are in each method, in Gaussians, with rev-vdW-DF2's vibrations. It has no spin–orbit coupling, whose lowering of a heavy atom would put deposition further downhill. No rate or simulation uses it. Against the tabulated enthalpies of 12 reductions of gaseous halides and oxides by H₂, the mean absolute error was 0.46 eV (20% of the mean size) in ωB97M-V, 0.55 (23%) in ωB97M(2) and 0.35 (15%) in CCSD(T). So ωB97M-V missed our pass mark (0.5 eV and 15%). On the 26 reactions by which the slabs' methods were checked, the mean absolute error was 0.72 eV (21% of the mean size) in ωB97M-V, 0.85 (25%) in ωB97M(2) and 0.32 (9.4%) in CCSD(T). On the 3 that burn ligands, the mean absolute error was 1.68 eV (2.7% of the mean size) in ωB97M-V, 1.68 (2.7%) in ωB97M(2) and 0.32 (2.1%) in CCSD(T) (on the 1 that gave a value). No scored case had Rh or Ir.", "enthalpy_at_25_°C_eV": {"CCSD(T)": -11.56, "ωB97M-V": -11.54, "ωB97M(2)": -10.8}}}, "doses": [{"dose": "Ir(CH2CHCH2)(CO)3", "sum": "Ir(CH2CHCH2)(CO)3(g) → Ir(s) + CHCHC* + 3 CO(g) + 3/2 H2(g)", "steps": [{"step": "Ir(CH2CHCH2)(CO)3(g) → Ir(CH2CHCH2)(CO)3*", "rev-vdW-DF2": [-3.91, 0.0, 3.7, 3.6, 3.6], "r²SCAN+rVV10": [-4.57, 0.0, 3.7, 3.6, 3.6], "optB88-vdW": [-3.78, 0.0, 3.7, 3.6, 3.6], "RPBE": [-1.8, 0.0, 3.7, 3.6, 3.6]}, {"step": "Ir(CH2CHCH2)(CO)3* → Ir(CH2CHCH)(CO)3* + H*", "rev-vdW-DF2": [0.03, 0.66, 7.8, 8.8, 9.5], "r²SCAN+rVV10": [-0.03, 0.59, 8.5, 9.4, 10.0], "optB88-vdW": [0.04, 0.77, 6.6, 7.8, 8.6], "RPBE": [0.11, 0.83, 6.0, 7.2, 8.2], "bonds_at_the_saddle": "C–H 1.47 Å", "log10_prefactor": 14.5}, {"step": "Ir(CH2CHCH)(CO)3* → Ir(CO)3* + CH2CHCH*", "rev-vdW-DF2": [-0.57, 0.0, 13.0, 13.1, 13.1], "r²SCAN+rVV10": [-0.59, 0.0, 13.0, 13.1, 13.1], "optB88-vdW": [-0.56, 0.04, 12.9, 12.9, 12.9], "RPBE": [-0.81, 0.0, 13.0, 13.1, 13.1], "bonds_at_the_saddle": "Ir–C 2.36 Å", "log10_prefactor": 13.1}, {"step": "Ir(CO)3* → Ir(CO)2* + CO*", "rev-vdW-DF2": [-0.28, 0.08, 12.1, 12.2, 12.3], "r²SCAN+rVV10": [-0.33, 0.08, 12.0, 12.2, 12.3], "optB88-vdW": [-0.31, 0.05, 12.4, 12.5, 12.6], "RPBE": [-0.39, 0.05, 12.4, 12.5, 12.6], "bonds_at_the_saddle": "Ir–C 2.45 Å", "log10_prefactor": 12.9}, {"step": "Ir(CO)2* → Ir(CO)* + CO*", "rev-vdW-DF2": [-0.04, 0.29, 9.3, 9.8, 10.2], "r²SCAN+rVV10": [-0.11, 0.22, 10.0, 10.4, 10.7], "optB88-vdW": [-0.03, 0.3, 9.2, 9.7, 10.1], "RPBE": [0.04, 0.43, 7.8, 8.6, 9.2], "bonds_at_the_saddle": "Ir–C 2.98 Å", "log10_prefactor": 12.4}, {"step": "CH2CHCH* → CH2CHC* + H*", "rev-vdW-DF2": [-0.2, 0.31, 10.7, 11.1, 11.4], "r²SCAN+rVV10": [-0.25, 0.27, 11.2, 11.5, 11.8], "optB88-vdW": [-0.16, 0.38, 10.0, 10.6, 11.0], "RPBE": [-0.17, 0.35, 10.4, 10.9, 11.2], "bonds_at_the_saddle": "C–H 1.50 Å", "log10_prefactor": 13.9}, {"step": "CH2CHC* → CHCHC* + H*", "rev-vdW-DF2": [0.11, 0.71, 6.8, 7.9, 8.7], "r²SCAN+rVV10": [0.0, 0.63, 7.6, 8.6, 9.3], "optB88-vdW": [0.18, 0.81, 5.6, 7.0, 7.9], "RPBE": [0.2, 0.8, 5.8, 7.1, 8.0], "bonds_at_the_saddle": "C–H 1.46 Å", "log10_prefactor": 14.1}, {"step": "Ir(CO)* → Ir* + CO*", "rev-vdW-DF2": [0.11, 0.48, 7.4, 8.2, 8.8], "r²SCAN+rVV10": [0.08, 0.45, 7.6, 8.4, 9.0], "optB88-vdW": [0.12, 0.52, 6.9, 7.9, 8.5], "RPBE": [0.26, 0.73, 4.7, 6.0, 7.0], "bonds_at_the_saddle": "Ir–C 2.27 Å", "log10_prefactor": 12.4}, {"step": "CO* → CO(g)", "times": "3", "rev-vdW-DF2": [2.18, 2.18, -6.5, -2.7, 0.0], "r²SCAN+rVV10": [2.43, 2.43, -9.2, -4.8, -1.8], "optB88-vdW": [2.13, 2.13, -6.0, -2.3, 0.4], "RPBE": [1.8, 1.8, -2.5, 0.7, 2.9], "log10_prefactor": 16.5}, {"step": "2 H* → H2*", "times": "3/2", "rev-vdW-DF2": [0.96, 1.01, 4.0, 6.0, 7.3], "r²SCAN+rVV10": [1.18, 1.19, 2.2, 4.4, 6.0], "optB88-vdW": [0.88, 0.95, 4.7, 6.5, 7.8], "RPBE": [0.77, 0.93, 4.9, 6.7, 7.9], "bonds_at_the_saddle": "H–H 0.76 Å", "log10_prefactor": 14.9}, {"step": "H2* → H2(g)", "times": "3/2", "rev-vdW-DF2": [0.05, 0.05, 11.1, 11.0, 11.0], "r²SCAN+rVV10": [0.06, 0.06, 11.0, 10.9, 10.9], "optB88-vdW": [0.06, 0.06, 11.0, 10.9, 10.9], "RPBE": [-0.02, 0.0, 11.8, 11.6, 11.5], "log10_prefactor": 11.4}, {"step": "Ir* → Ir(s)", "reaction_energy_eV": {"rev-vdW-DF2": -1.83, "r²SCAN+rVV10": -1.93, "optB88-vdW": -1.73, "RPBE": -1.72}}]}, {"dose": "O2", "sum": "CHCHC* + 3 O2(g) → 3 CO2(g) + H2(g)", "steps": [{"step": "O2(g) → O2*", "times": "3", "rev-vdW-DF2": [-1.59, 0.0, 5.2, 5.1, 5.1], "r²SCAN+rVV10": [-1.55, 0.0, 5.2, 5.1, 5.1], "optB88-vdW": [-1.61, 0.0, 5.2, 5.1, 5.1], "RPBE": [-0.87, 0.0, 5.2, 5.1, 5.1]}, {"step": "O2* → 2 O*", "times": "3", "rev-vdW-DF2": [-2.37, 0.13, 11.9, 12.1, 12.3], "r²SCAN+rVV10": [-2.57, 0.22, 10.9, 11.3, 11.6], "optB88-vdW": [-2.37, 0.1, 12.2, 12.4, 12.5], "RPBE": [-2.16, 0.13, 11.8, 12.1, 12.2], "bonds_at_the_saddle": "O–O 1.68 Å", "log10_prefactor": 13.2}, {"step": "CHCHC* + O* → CCHCHO*", "rev-vdW-DF2": [-0.27, 1.24, 0.0, 2.3, 3.9], "r²SCAN+rVV10": [-0.21, 1.4, -1.7, 0.9, 2.7], "optB88-vdW": [-0.34, 1.2, 0.5, 2.7, 4.2], "RPBE": [-0.44, 1.25, 0.0, 2.3, 3.9], "bonds_at_the_saddle": "C–O 2.19 Å", "log10_prefactor": 13.2}, {"step": "CCHCHO* → CCHCO* + H*", "rev-vdW-DF2": [-0.08, 0.65, 7.9, 8.9, 9.6], "r²SCAN+rVV10": [-0.07, 0.68, 7.5, 8.5, 9.3], "optB88-vdW": [-0.04, 0.71, 7.1, 8.3, 9.1], "RPBE": [-0.16, 0.56, 8.8, 9.6, 10.2], "bonds_at_the_saddle": "C–H 1.46 Å", "log10_prefactor": 14.5}, {"step": "CCHCO* → CHC* + CO*", "rev-vdW-DF2": [-0.43, 0.69, 6.9, 8.1, 8.9], "r²SCAN+rVV10": [-0.61, 0.68, 7.0, 8.2, 9.0], "optB88-vdW": [-0.43, 0.67, 7.1, 8.3, 9.1], "RPBE": [-0.52, 0.69, 6.9, 8.2, 9.0], "bonds_at_the_saddle": "C–C 2.06 Å", "log10_prefactor": 14.2}, {"step": "CHC* + O* → CHCO*", "rev-vdW-DF2": [-0.66, 1.32, -1.1, 1.3, 3.0], "r²SCAN+rVV10": [-0.48, 1.48, -2.9, -0.1, 1.8], "optB88-vdW": [-0.74, 1.29, -0.9, 1.5, 3.2], "RPBE": [-0.95, 1.3, -1.0, 1.5, 3.1], "bonds_at_the_saddle": "C–O 2.00 Å", "log10_prefactor": 12.9}, {"step": "CHCO* → CO* + CH*", "rev-vdW-DF2": [-1.31, 0.41, 9.4, 10.1, 10.6], "r²SCAN+rVV10": [-1.49, 0.37, 9.9, 10.5, 10.9], "optB88-vdW": [-1.3, 0.44, 9.2, 9.9, 10.4], "RPBE": [-1.37, 0.39, 9.6, 10.3, 10.8], "bonds_at_the_saddle": "C–C 1.66 Å", "log10_prefactor": 13.7}, {"step": "CH* + O* → HCO*", "rev-vdW-DF2": [0.29, 1.7, -4.9, -1.7, 0.5], "r²SCAN+rVV10": [0.35, 1.84, -6.3, -2.9, -0.5], "optB88-vdW": [0.21, 1.69, -4.7, -1.6, 0.6], "RPBE": [0.12, 1.67, -4.5, -1.4, 0.8], "bonds_at_the_saddle": "C–O 1.88 Å", "log10_prefactor": 13.2}, {"step": "HCO* → CO* + H*", "rev-vdW-DF2": [-1.07, 0.51, 8.8, 9.6, 10.2], "r²SCAN+rVV10": [-1.16, 0.61, 7.7, 8.8, 9.5], "optB88-vdW": [-1.07, 0.5, 8.9, 9.7, 10.3], "RPBE": [-1.24, 0.36, 10.4, 10.9, 11.3], "bonds_at_the_saddle": "C–H 1.18 Å", "log10_prefactor": 14.1}, {"step": "CO* + O* → CO2*", "times": "3", "rev-vdW-DF2": [0.8, 1.28, -0.9, 1.5, 3.2], "r²SCAN+rVV10": [0.99, 1.42, -2.3, 0.4, 2.2], "optB88-vdW": [0.75, 1.3, -1.0, 1.4, 3.0], "RPBE": [0.36, 1.35, -1.5, 1.0, 2.7], "bonds_at_the_saddle": "O–C 1.76 Å", "log10_prefactor": 12.8}, {"step": "CO2* → CO2(g)", "times": "3", "rev-vdW-DF2": [0.17, 0.17, 12.3, 12.5, 12.6], "r²SCAN+rVV10": [0.26, 0.26, 11.4, 11.7, 11.9], "optB88-vdW": [0.22, 0.22, 11.8, 12.0, 12.2], "RPBE": [-0.1, 0.0, 13.0, 13.1, 13.1], "log10_prefactor": 14.0}, {"step": "2 H* → H2*", "values": "as above"}, {"step": "H2* → H2(g)", "values": "as above"}]}]}, "competing_reactions": {"fastest_steps_of_each_reactant_and_ligand": {"Ir(CH2CHCH2)(CO)3*": [{"step": "Ir(CH2CHCH2)(CO)3* → Ir(CH2CHCH2)(CO)2* + CO*", "rev-vdW-DF2": [-0.74, 0.07, 12.3, 12.5, 12.6], "r²SCAN+rVV10": [-0.82, 0.09, 12.2, 12.3, 12.4], "optB88-vdW": [-0.81, 0.05, 12.5, 12.6, 12.7], "RPBE": [-1.06, 0.0, 13.0, 13.1, 13.1], "bonds_at_the_saddle": "Ir–O 2.81 Å", "log10_prefactor": 13.1}, {"step": "Ir(CH2CHCH2)(CO)3* → Ir(CH2CCH2)(CO)3* + H*", "rev-vdW-DF2": [-0.28, 0.44, 10.2, 10.7, 11.2], "r²SCAN+rVV10": [-0.32, 0.4, 10.6, 11.1, 11.5], "optB88-vdW": [-0.25, 0.51, 9.4, 10.1, 10.6], "RPBE": [-0.18, 0.52, 9.3, 10.0, 10.6], "bonds_at_the_saddle": "C–H 1.44 Å", "log10_prefactor": 14.6}, {"step": "Ir(CH2CHCH2)(CO)3* → Ir(CH2CHCH)(CO)3* + H*", "values": "as above"}, {"step": "Ir(CH2CHCH2)(CO)3* → Ir(CH2CHCH2)(CO)3(g)", "rev-vdW-DF2": [3.91, 3.91, -20.9, -13.8, -8.8], "r²SCAN+rVV10": [4.57, 4.57, -27.9, -19.6, -13.7], "optB88-vdW": [3.78, 3.78, -19.6, -12.7, -7.8], "RPBE": [1.8, 1.8, 1.6, 4.8, 7.0], "log10_prefactor": 20.6}], "O2*": [{"step": "O2* → 2 O*", "values": "as above"}, {"step": "O2* → O2(g)", "rev-vdW-DF2": [1.59, 1.59, 0.3, 3.2, 5.1], "r²SCAN+rVV10": [1.55, 1.55, 0.8, 3.6, 5.5], "optB88-vdW": [1.61, 1.61, 0.2, 3.0, 5.0], "RPBE": [0.87, 0.87, 8.0, 9.5, 10.5], "log10_prefactor": 17.2}], "CH2CHCH2*": [{"step": "CH2CHCH2* → CH2CCH2* + H*", "rev-vdW-DF2": [-0.05, 0.4, 9.6, 10.1, 10.5], "r²SCAN+rVV10": [-0.11, 0.35, 10.1, 10.6, 10.9], "optB88-vdW": [0.02, 0.51, 8.5, 9.2, 9.7], "RPBE": [0.02, 0.49, 8.7, 9.4, 9.8], "bonds_at_the_saddle": "C–H 1.49 Å", "log10_prefactor": 13.6}, {"step": "CH2CHCH2* → CH2CHCH* + H*", "rev-vdW-DF2": [-0.1, 0.47, 8.6, 9.2, 9.7], "r²SCAN+rVV10": [-0.18, 0.43, 9.0, 9.6, 10.0], "optB88-vdW": [-0.02, 0.59, 7.3, 8.2, 8.8], "RPBE": [-0.01, 0.57, 7.5, 8.3, 8.9], "bonds_at_the_saddle": "C–H 1.47 Å", "log10_prefactor": 13.3}, {"step": "CH2CHCH2* + O* → CH2CHCH* + OH*", "rev-vdW-DF2": [0.15, 1.38, -0.7, 1.7, 3.3], "r²SCAN+rVV10": [0.11, 1.49, -1.8, 0.7, 2.5], "optB88-vdW": [0.23, 1.42, -1.1, 1.3, 3.0], "RPBE": [0.19, 1.42, -1.0, 1.3, 3.0], "bonds_at_the_saddle": "C–H 1.43 Å, H–O 1.19 Å", "log10_prefactor": 13.8}], "CO*": [{"step": "CO* → CO(g)", "values": "as above"}, {"step": "CO* → C* + O*", "rev-vdW-DF2": [1.25, 3.12, -20.5, -14.8, -10.8], "r²SCAN+rVV10": [1.18, 3.24, -21.8, -15.9, -11.8], "optB88-vdW": [1.36, 3.23, -21.7, -15.8, -11.7], "RPBE": [1.66, 3.49, -24.5, -18.1, -13.6], "bonds_at_the_saddle": "C–O 1.82 Å", "log10_prefactor": 12.6}]}, "the_precursor_alone": {"about": "One dose and purge of the precursor on the clean face at 400 °C, in rev-vdW-DF2's simulation.", "gases_given_off_less_taken_up_per_nm2": {"CO(g)": 3800, "C2H2(g)": 1600, "Ir(CH2CHCH2)(CO)3(g)": -1300, "H2(g)": 1200, "CH2CCH2(g)": 240, "C2H4(g)": 0.15}, "left_on_each_nm2": {"CHCHC*": 2.7, "C*": 0.86, "CH*": 0.47, "C2*": 0.42, "CHC*": 0.088}, "one_of_its_routes": "Ir(CH2CHCH2)(CO)3(g) → Ir(s) + 3/2 C2H2(g) + 3 CO(g) + H2(g)", "steps": [{"step": "Ir(CH2CHCH2)(CO)3(g) → Ir(CH2CHCH2)(CO)3*", "values": "as above"}, {"step": "Ir(CH2CHCH2)(CO)3* → Ir(CH2CHCH2)(CO)2* + CO*, with no saddle by assumption", "note": "Many starts of Ir(CH2CHCH2)(CO)3* fell apart as they relaxed on the learned potential PET-MAD, so the simulation lets it split and rejoin with no saddle, beside any path that has one. DFT didn't test that.", "reaction_energy_eV": {"rev-vdW-DF2": -0.74, "r²SCAN+rVV10": -0.82, "optB88-vdW": -0.81, "RPBE": -1.06}}, {"step": "Ir(CH2CHCH2)(CO)2* → Ir(CH2CHCH2)(CO)* + CO*", "rev-vdW-DF2": [-0.3, 0.28, 10.2, 10.7, 11.1], "r²SCAN+rVV10": [-0.33, 0.27, 10.3, 10.8, 11.1], "optB88-vdW": [-0.31, 0.24, 10.5, 11.0, 11.3], "RPBE": [-0.46, 0.19, 11.1, 11.5, 11.7], "bonds_at_the_saddle": "Ir–C 3.12 Å", "log10_prefactor": 13.2}, {"step": "Ir(CH2CHCH2)(CO)* → Ir(CH2CHCH2)* + CO*", "rev-vdW-DF2": [-0.16, 0.22, 10.5, 10.9, 11.2], "r²SCAN+rVV10": [-0.19, 0.19, 10.8, 11.2, 11.4], "optB88-vdW": [-0.18, 0.19, 10.7, 11.1, 11.3], "RPBE": [-0.32, 0.18, 10.9, 11.2, 11.4], "bonds_at_the_saddle": "Ir–C 2.68 Å", "log10_prefactor": 12.8}, {"step": "Ir(CH2CHCH2)* → Ir(CH2CHCH)* + H*", "rev-vdW-DF2": [0.27, 0.88, 4.0, 5.5, 6.5], "r²SCAN+rVV10": [0.2, 0.84, 4.5, 5.8, 6.8], "optB88-vdW": [0.33, 0.98, 3.0, 4.6, 5.7], "RPBE": [0.59, 1.18, 0.8, 2.8, 4.2], "bonds_at_the_saddle": "C–H 1.45 Å", "log10_prefactor": 13.2}, {"step": "Ir(CH2CHCH)* → Ir* + CH2CHCH*", "rev-vdW-DF2": [0.17, 0.84, 3.4, 4.9, 6.0], "r²SCAN+rVV10": [0.16, 0.88, 3.0, 4.6, 5.7], "optB88-vdW": [0.22, 0.88, 3.0, 4.6, 5.7], "RPBE": [0.46, 1.17, 0.0, 2.1, 3.6], "bonds_at_the_saddle": "Ir–C 2.78 Å", "log10_prefactor": 12.3}, {"step": "CH2CHCH* → CH2CHC* + H*", "values": "as above"}, {"step": "CH2CHC* → CHCHC* + H*", "values": "as above"}, {"step": "CHCHC* → CHC* + CH*", "rev-vdW-DF2": [0.0, 1.27, 0.6, 2.9, 4.5], "r²SCAN+rVV10": [-0.08, 1.32, 0.2, 2.5, 4.1], "optB88-vdW": [0.05, 1.3, 0.4, 2.7, 4.3], "RPBE": [0.01, 1.29, 0.5, 2.8, 4.4], "bonds_at_the_saddle": "C–C 2.00 Å", "log10_prefactor": 14.1}, {"step": "CHC* + H* → C2H2*", "rev-vdW-DF2": [-0.56, 0.78, 5.0, 6.4, 7.4], "r²SCAN+rVV10": [-0.46, 0.82, 4.5, 6.0, 7.1], "optB88-vdW": [-0.61, 0.83, 4.4, 5.9, 7.0], "RPBE": [-0.61, 0.81, 4.7, 6.1, 7.1], "bonds_at_the_saddle": "C–H 1.48 Å", "log10_prefactor": 13.2}, {"step": "CO* → CO(g)", "times": "3", "values": "as above"}, {"step": "2 CH* → C2H2*", "times": "1/2", "rev-vdW-DF2": [0.63, 1.26, -0.6, 1.8, 3.5], "r²SCAN+rVV10": [0.71, 1.31, -1.2, 1.3, 3.0], "optB88-vdW": [0.56, 1.23, -0.3, 2.0, 3.6], "RPBE": [0.58, 1.23, -0.3, 2.0, 3.6], "bonds_at_the_saddle": "C–C 2.33 Å", "log10_prefactor": 12.9}, {"step": "C2H2* → C2H2(g)", "times": "3/2", "rev-vdW-DF2": [3.06, 3.06, -14.7, -9.2, -5.3], "r²SCAN+rVV10": [3.38, 3.38, -18.1, -12.0, -7.7], "optB88-vdW": [2.89, 2.89, -13.0, -7.7, -4.0], "RPBE": [2.31, 2.31, -6.8, -2.6, 0.3], "log10_prefactor": 17.7}, {"step": "2 H* → H2*", "values": "as above"}, {"step": "H2* → H2(g)", "values": "as above"}, {"step": "Ir* → Ir(s)", "values": "as above"}]}, "by_thermodynamics": {"Ir(CH2CHCH2)(CO)3": {"reaction": "Ir(CH2CHCH2)(CO)3(g) → Ir(s) + 13/4 C(s) + 3/2 CO2(g) + 5/4 CH4(g)", "electronic energy, and free energy at 200, 300 and 400 °C with each gas at 1 bar, in eV": {"rev-vdW-DF2": [-3.53, -4.22, -4.36, -4.49], "r²SCAN+rVV10": [-3.64, -4.33, -4.47, -4.6], "optB88-vdW": [-3.45, -4.14, -4.28, -4.41], "RPBE": [-2.73, -3.43, -3.56, -3.69]}}, "O2": {"reaction": "Ir(s) + O2(g) → IrO2(s)", "electronic energy, and free energy at 200, 300 and 400 °C with each gas at 1 bar, in eV": {"rev-vdW-DF2": [-2.81, -1.81, -1.61, -1.41], "r²SCAN+rVV10": [-2.98, -1.98, -1.78, -1.58], "optB88-vdW": [-3.06, -2.06, -1.87, -1.67], "RPBE": [-1.8, -0.8, -0.61, -0.41]}}}, "decomposition_in_the_gas": {"method": "Single points in Gaussian bases in our DFT code, on PBE0-D3(BJ) structures, for the single steps that a search with the learned potential OrbMol-v2 found likeliest. Saddles have transition-state theory's rates, and bonds that break without one a ceiling, from rejoining at every collision. Surfaces, chains and routes of several steps aren't counted, and can be far faster. Against 5 measured rates of silanes' and aluminium alkyls' eliminations at high pressure, the rates were off by a mean factor of 18.1 in ωB97M-V, 19.8 in PBE0-D3(BJ) and 86.0 in r²SCAN-D4. So ωB97M-V missed our pass mark (tenfold, with differences under 50% off and 85% right in sign). No transition metal's rate was checked, nor the slowing at low pressure. These rates aren't in the simulation.", "Ir(CH2CHCH2)(CO)3": {"fastest_at_400_°C": "Ir(CH2CHCH2)(CO)3 → Ir(CH2CHCH2)(CO)2 + CO", "log10 of a ceiling on the calculated channels' forward rate per second at 200, 300 and 400 °C": {"ωB97M-V": [6.3, 6.6, 6.7], "PBE0-D3(BJ)": [5.6, 6.2, 6.6], "r²SCAN-D4": [5.3, 6.1, 6.5], "ωB97M(2)": [5.9, 6.4, 6.7], "CCSD(T)": [6.3, 6.7, 6.7]}}, "O2": {"fastest_at_400_°C": "O2 → 2 O", "log10 of a ceiling on the calculated channels' forward rate per second at 200, 300 and 400 °C": {"ωB97M-V": [-48.3, -38.7, -32.0], "PBE0-D3(BJ)": [-49.1, -39.4, -32.5], "r²SCAN-D4": [-51.4, -41.2, -34.1], "ωB97M(2)": [-47.9, -38.4, -31.7], "CCSD(T)": [-45.8, -36.6, -30.2]}}}}, "simulated_growth": {"about": "Simulated every 25 °C. Growth is the metal's atoms a nm² in the last cycle, and counts from 0.15. That deposit may then still be changing, by tenfold or more. What one reactant deposits otherwise is named at about that share, and etching is a net loss of the metal. Such rates assume an endless supply of gas. Self-limited growth needn't be saturated, since the cycle may clear the residues that stop a reactant by itself. A window is where growth is self-limited, the metal's share of the deposit is within 9 at.% of the film's, the precursor doesn't go on depositing with its residues, and no foreign solid is named. One is named only if it's favoured at the end of every dose (in unlimited growth, of the precursor's), among the elements and the incomplete set of compounds, nearly all binary, that were calculated. The face also has to hold over one atom a nm² of each of its foreign elements, even if only in whole ligands, so a solid may be favoured within a window too. Of several, the one that gains most for each of its atoms is named, though another may be more stable. All four functionals put every checked deposition from a halide, a carbonyl or RuO4 too far uphill, by about half of its enthalpy's mean size, so a lack of growth, or etching, may be false even where they agree.", "doubt": "The precursor's carbon has no sink in the model's main runs, so any that stays shuts the face, and limits the growth by assumption. A lack of deposition by the precursor alone, or a window's upper end, is therefore no sign that it's stable. In the other limit, if its carbon can also become graphite with no barrier, which may be too easy, the precursor alone first goes on depositing at 75 °C in rev-vdW-DF2. IrO2 or IrO3 leaves as fast as its vapour pressure in the model allows at 325 to 650 °C in rev-vdW-DF2; 500 to 650 °C in r²SCAN+rVV10; 325 to 650 °C in optB88-vdW. That rate is an upper bound, and the pressure can be several powers of ten off, so any etching, onset or end of growth there is unsure. Only thresholds tell the two apart, so it may still rise in step with the dose. Up to 400 °C the film is etched as IrO3 in only some functionals (50 to 400 °C in RPBE), so that may be their error. At 50 °C that gas's vapour pressure is about 1e-21 Pa in rev-vdW-DF2, 1e-30 Pa in r²SCAN+rVV10, 1e-22 Pa in optB88-vdW and 1e2 Pa in RPBE.", "rev-vdW-DF2": {"outcomes": {"50 to 75 °C": "self-limited growth, with solid C favoured", "100 to 175 °C": "unlimited growth, with solid C favoured", "200 to 250 °C": "self-limited growth", "275 to 650 °C": "unlimited growth, with solid C favoured"}, "°C": [150, 350, 400], "Ir in a cycle": [150, 1300], "Ir from the precursor alone, with no sink for its carbon": [140, 1300], "Ir from the precursor alone, if its residues can form solids, and its carbon graphite, with no barrier": [1400], "still_changing_in_the_last_cycle": "50 to 75 °C", "C left in broken ligands by its first dose": [11]}, "r²SCAN+rVV10": {"outcomes": {"50 to 100 °C": "self-limited growth, with solid C favoured", "125 to 225 °C": "unlimited growth, with solid C favoured", "250 to 300 °C": "self-limited growth", "325 to 650 °C": "unlimited growth, with solid C favoured"}, "°C": [150, 350, 400], "Ir in a cycle": [7.9, 220], "Ir from the precursor alone, with no sink for its carbon": [2.0, 22, 210], "Ir from the precursor alone, if its residues can form solids, and its carbon graphite, with no barrier": [5.5, 220], "still_changing_in_the_last_cycle": "100 °C"}, "optB88-vdW": {"outcomes": {"50 °C": "self-limited growth, with solid C favoured", "75 to 100 °C": "unlimited growth, with solid C favoured", "125 to 175 °C": "self-limited growth, with solid C favoured", "200 to 275 °C": "self-limited growth", "300 to 650 °C": "unlimited growth, with solid C favoured"}, "°C": [150, 350, 400], "Ir in a cycle": [1400], "Ir from the precursor alone, with no sink for its carbon": [170, 1400], "Ir from the precursor alone, if its residues can form solids, and its carbon graphite, with no barrier": [1400], "still_changing_in_the_last_cycle": "50 and 100 to 125 °C", "C left in broken ligands by its first dose": [11, 9.3]}, "RPBE": {"outcomes": {"50 to 250 °C": "etching, with solid C favoured", "275 to 650 °C": "etching"}, "°C": [150, 350, 400], "Ir in a cycle": [-34, -270, -1300, -4500, -12000, -26000, -47000], "Ir from the precursor alone, with no sink for its carbon": [0, 0, 0.46, 5.9, 41, 340, 1900], "Ir from the precursor alone, if its residues can form solids, and its carbon graphite, with no barrier": [0, 0, 0.48, 6.0, 40, 360, 2300], "still_changing_in_the_last_cycle": "50 °C", "C left in broken ligands by its first dose": [0, 0.75, 5.5, 4.4, 4.0, 3.9]}, "rev-vdW-DF2, if every adsorbate crowds every other": {"50 °C": "self-limited growth", "75 to 100 °C": "no growth of Ir, with solid IrO2 favoured", "125 to 175 °C": "no growth of Ir, with solid C favoured", "200 to 250 °C": "no growth of Ir, with solid IrO2 favoured", "275 to 650 °C": "unlimited growth, with solid C favoured"}}, "one_simulated_cycle": {"about": "Only the largest amounts are given.", "doses": [{"dose": "Ir(CH2CHCH2)(CO)3", "gases_given_off_less_taken_up": {"CO(g)": 25, "CO2(g)": 8.1, "CH2CCH2(g)": 3.3, "C2H2(g)": 3.0, "H2O(g)": 0.49}, "left_after_its_purge": {"CHCHC*": 4.1, "CH*": 0.21}}, {"dose": "O2", "gases_given_off_less_taken_up": {"O2(g)": -20, "H2O(g)": 3.7}, "left_after_its_purge": {"O*": 11}}]}, "simulated_window_up_to_400_°C": {"RPBE": "none", "rev-vdW-DF2, if every adsorbate crowds every other": "50 °C", "caveat": "Within rev-vdW-DF2's window, a long dose of the precursor by itself favours solid C. It might go on decomposing on that solid, which the model can't show, so a real window may end far lower.", "solids_within_a_cycle": "The model keeps such atoms on top, for another dose to remove, so a real film may be less pure, or that solid.", "self-limited growth, without the window's other conditions": {"RPBE": "none"}}}